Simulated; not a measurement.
{"formula": "BiVSbO6", "space_group": "C2/c", "property": "dielectric response", "method": {"name": "r²SCAN+U (U = 1 eV on V) finite displacements for the vibrations and the Born charges, by forces and Berry phases, and HSE06 perturbation theory for the electronic permittivity, at 0 K, in its magnetic order", "program": "dft", "known_error": "In our tests of this method on magnetic insulators in which HSE06 gave a value, most of them with a U, the electronic permittivity was typically 5% from the measured one (12 crystals, whose mean errors reached 10%), and the static one typically 7% (15, many measured at room temperature, whose mean errors reached 21%)."}, "notes": ["Perturbation theory here doesn't take r²SCAN with spin, so the electronic permittivity is HSE06's, on the same structure.", "The indices and the reflectance, at normal incidence, hold well below the gap and above the vibrations, and the polarisability is by Clausius and Mossotti's relation. A single permittivity is a mean over directions, and the single index and the reflectance follow from the mean electronic permittivity. The principal indices are listed lowest first, and the birefringence is their spread.", "Tensors have x along a and y in the plane of a and b, and a Born tensor is that of the atom at its site's listed position, with a row for each direction of the field. An element's sites are numbered in the structure's order.", "The listed frequencies are harmonic, at Γ and transverse, with each degenerate set given once. Stability away from Γ wasn't calculated.", "The values leave out spin–orbit coupling.", "The remaining notes are on the crystal's structure and ground state.", "r²SCAN+U can choose the wrong magnetic order, or give one to a crystal that really has none.", "A U can give moments to a compound with one d electron that really has none, as it does the metal SrVO₃, and VO₂, whose ions really pair.", "With a U, an order of the d orbitals can distort a crystal far more than it really does."], "caution": "Some of these results are doubtful; see the notes after them.", "structure": {"cell": {"a": 5.138, "b": 9.124, "c": 9.908, "beta": 91}, "sites": [["Bi", "4a", 0, 0, 0], ["V", "4e", 0, 0.3384, 0.25], ["Sb", "4e", 0, 0.664, 0.25], ["O", "8f", 0.1268, 0.496, 0.1409], ["O", "8f", 0.1817, 0.1845, 0.1403], ["O", "8f", 0.1931, 0.1852, 0.6437]], "relaxed_in": "r²SCAN+U (U = 1 eV on V)", "starting_structure": "a calculated one from the Alexandria database"}, "values": {"static_permittivity": null, "electronic_permittivity": 5.28, "ionic_permittivity": null, "refractive_index": 2.3, "principal_refractive_indices": [2.227, 2.311, 2.352], "birefringence": 0.125, "reflectance_below_the_gap": 0.155, "electronic_polarisability_Å3_per_formula_unit": 16.3, "static_permittivity_tensor": null, "electronic_permittivity_tensor": [[5.41, 0, 0.24], [0, 5.34, 0], [0.24, 0, 5.08]], "born_charges_e": [{"site": "Bi", "mean": 5.36, "tensor": [[5.0, -0.18, 0.24], [0.42, 4.95, 0.06], [-0.01, 0.07, 6.13]]}, {"site": "V", "mean": 5.5, "tensor": [[6.13, 0, 1.03], [0, 5.65, 0], [0.71, 0, 4.72]]}, {"site": "Sb", "mean": 4.86, "tensor": [[5.62, 0, -0.26], [0, 5.45, 0], [0.39, 0, 3.53]]}, {"site": "O1", "mean": -2.53, "tensor": [[-2.69, -0.29, 1.21], [-0.26, -2.58, 0.53], [1.3, 0.47, -2.33]]}, {"site": "O2", "mean": -2.58, "tensor": [[-2.33, 0.03, -0.41], [0.14, -3.05, -1.45], [-0.54, -1.4, -2.35]]}, {"site": "O3", "mean": -2.75, "tensor": [[-3.36, 0.01, -1.3], [-0.12, -2.39, -0.97], [-1.3, -0.91, -2.51]]}], "infrared_active_frequencies_cm-1": [27, 61, 81, 81, 101, 138, 142, 190, 195, 212, 257, 277, 295, 307, 349, 371, 391, 449, 455, 484, 492, 499, 556, 598, 627, 640, 658], "permittivity_that_each_adds": null, "other_optical_frequencies_cm-1": [100, 101, 127, 152, 232, 236, 302, 304, 314, 332, 348, 359, 427, 460, 489, 499, 533, 537, 546, 633, 645, 653, 669, 702], "highest_polar_longitudinal_frequency_cm-1": 747}, "ground_state": {"method": "r²SCAN+U", "program": "dft", "energy_above_hull_meV_per_atom": 49, "magnetic_order": "ferromagnetic", "kind_of_order_is_decided_in_this_method": false}, "notes_on_the_results": {"notes": ["The static permittivity is too unsure to count as a result. It rests on a polar vibration so soft, at 27 cm⁻¹, that a small error in the forces would change it by more than a fifth. As calculated, the static permittivity would be 81.1 along b, and from 29.9 to 499 in the plane of a and c, with a mean of 203. The polar vibrations' mean frequency, weighted by what each adds and taken over inverse squares, is only roughly 30 cm⁻¹.", "The lowest optical vibration's kinetic energy is 55% Bi, 24% Sb and 17% O, and the highest one's 77% O, 13% V and 10% Sb.", "Where the gap without exact exchange is narrow or closed, as it is here, HSE06's electronic permittivity can be far off.", "The structure's symmetry forbids piezoelectricity.", "For comparison, the crystal was relaxed again and calculated wholly in PBEsol, with a U of 2.4 eV on V. Its volume there is 0.2% smaller. Its gap on the k-mesh is then 0.76 eV. That gives a mean electronic permittivity of 6.63 and a static one of 60.3, with the lowest vibration at 53 cm⁻¹. That relaxation, and any run in PBEsol with phonons or Berry phases, count in this record's times, but not in its values.", "The remaining notes are on the crystal's structure and ground state.", "The crystal's relaxation began in space group P-31c with 18 atoms in the primitive cell, and didn't keep that symmetry.", "The magnetic order is undecided, since the lowest states are too close to rank with confidence."]}, "run_times": {"this_property": ["r²SCAN+U finite-difference Γ-point phonons with their ground state, 2 runs (18 atoms, spin-polarised): 8.3 min (96 k-points) and 33 min (432 k-points) on 16 vCPUs (AMD EPYC).", "r²SCAN+U single point with Berry-phase polarisation, 28 runs (18 atoms, 256 k-points, spin-polarised): 30 s to 1.7 min each on 16 vCPUs, summing to 29 min.", "HSE06 single point (18 atoms, 40 k-points, spin-polarised): 37 min on 16 vCPUs (AMD EPYC).", "HSE06 DFPT permittivity and Born charges with their ground state (18 atoms, 40 k-points, further k-points of its own for the field's response, spin-polarised): 6.7 min on 32 vCPUs (AMD EPYC).", "PBEsol+U single point, 2 runs (36 atoms, 24 k-points, spin-polarised): 27 to 35 s each on 4 vCPUs (Intel Xeon).", "PBEsol+U single point, 3 runs (spin-polarised): from 13 s (18 atoms, 160 k-points) to 34 s (36 atoms, 96 k-points) on 16 vCPUs (AMD EPYC), summing to 78 s.", "PBEsol+U search for the lowest filling of the orbitals (36 atoms, 6 k-points, spin-polarised, light settings): 6.4 min on 4 vCPUs (Intel Xeon).", "PBEsol+U relaxation (36 atoms, 54 k-points, spin-polarised, 7 steps): 50 s on 16 vCPUs (AMD EPYC).", "PBEsol+U single point with band energies, 3 runs (18 atoms, 160 k-points, spin-polarised): from 9 s (bands at 15 k-points) to 27 s (bands at 180 k-points) on 16 vCPUs, summing to 53 s.", "PBEsol+U DFPT Γ-point phonons, permittivity and Born charges with their ground state (18 atoms, 160 k-points, further k-points of its own for the field's response, spin-polarised): 6.7 min on 16 vCPUs (Intel Xeon).", "Together these used 35 vCPU-hours."]}}